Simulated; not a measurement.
{"formula": "Mn2Fe3Zn", "space_group": "P4/mmm", "property": "magnetic ground state among collinear orders", "method": {"name": "r²SCAN", "program": "dft", "known_error": "On metals of V to Ni other than oxides and halides in our tests, it told rightly whether a magnet has a net moment or is an antiferromagnet in 82 of 96, made strong magnets' net moments 14% too large on average, and gave moments to 13 of 22 that have no magnetic order. Its competing phases and elements may have used any of our builds. Put on one zero, their energies agreed within 0.13 meV per atom in nine of ten, but about one magnetic run in fifty ended in another state."}, "notes": ["The moments are spins alone, and a site's is that within a sphere whose radius is about 0.4 of its atom's shortest bond.", "A label such as Fe1 counts that element's sites, in the structure's order.", "Moments that are too large can reverse the polarisation's sign, as they do in iron.", "r²SCAN puts the magnetic metals Cr, Fe and Co too low in energy beside many of their compounds, so one that has been made can seem unstable, most of all where that element is among its competing phases.", "In our tests r²SCAN made most magnetic metals' net moments too large, a few by over half. A weak moment can be several times too large, and even a large one may not be real.", "r²SCAN's large moments on Mn made several metals' volumes over 5% too large in our tests."], "caution": "Some of these results are doubtful; see the notes after them.", "values": {"magnetic_order": "ferrimagnetic", "kind_of_order_is_decided_in_this_method": true, "net_moment_μB_per_formula_unit": 2.67, "magnetisation_T": 0.4, "site_moments_μB": {"Mn": [3.57, -3.5], "Fe1": -2.79, "Fe2": [2.88, 2.7], "Zn": -0.09}, "spin_polarisation_at_fermi_level_percent": -28, "list_of_orders": [{"order": "the ground state's order (spins opposed in none of the Mn–Mn pairs at 2.63 Å, half of the Fe2–Mn pairs at 2.67 Å, half of the Fe1–Mn pairs at 2.69 Å and none of the Fe2–Fe2 pairs at 3.76 Å)", "energy_meV_per_magnetic_atom": -16.5}, {"order": "parallel spins", "energy_meV_per_magnetic_atom": 0}, {"order": "spins opposed in none of the Mn–Mn pairs at 2.63 Å, none of the Fe2–Mn pairs at 2.67 Å, none of the Fe1–Mn pairs at 2.69 Å and all of the Fe2–Fe2 pairs at 3.76 Å", "energy_meV_per_magnetic_atom": 9.8}, {"order": "Fe opposed to Mn (spins opposed in none of the Mn–Mn pairs at 2.63 Å, all of the Fe2–Mn pairs at 2.67 Å, all of the Fe1–Mn pairs at 2.69 Å and none of the Fe2–Fe2 pairs at 3.76 Å)", "energy_meV_per_magnetic_atom": 84}, {"order": "spins opposed in all of the Mn–Mn pairs at 2.63 Å, half of the Fe2–Mn pairs at 2.67 Å, half of the Fe1–Mn pairs at 2.69 Å and all of the Fe2–Fe2 pairs at 3.76 Å", "energy_meV_per_magnetic_atom": 139}]}, "structure": {"cell": {"a": 2.583, "c": 11.561}, "sites": [["Mn", "2g", 0, 0, 0.1667], ["Fe", "1c", 0.5, 0.5, 0], ["Fe", "2h", 0.5, 0.5, 0.3338], ["Zn", "1b", 0, 0, 0.5]], "relaxed_in": "r²SCAN", "starting_structure": "a calculated one from the Alexandria database"}, "ground_state": {"method": "r²SCAN", "program": "dft", "energy_above_hull_meV_per_atom": 132}, "notes_on_the_results": {"notes": ["By their coarse meshes of k-points, the list's energies can be several meV off.", "The polarisation is averaged over about 0.1 eV, and is negative since it favours the minority spin.", "Spins are parallel out to 2.58 Å, and opposed in half of the Fe1–Mn pairs at 2.65 Å and in half of the Fe2–Mn pairs at 2.66 Å.", "This is the lowest state found from 27 collinear starts. The list's distances and energies, per Mn or Fe atom, are from rougher runs with fewer k-points, on the structure relaxed from parallel spins. With the two compared states relaxed and with the full k-points, this state lies 27 meV per Mn or Fe atom below parallel spins. The list leaves out further states, from +10.0 up.", "In its magnetic order, a distortion shifts atoms by up to 0.02 Å, which is averaged out in the structure that is given."]}}